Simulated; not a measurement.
{"formula": "WSi2O6", "space_group": "C2/c", "property": "orbital make-up of the electronic states", "method": {"name": "r²SCAN+U (U = 3 eV on W), with Löwdin's projections of the states", "program": "our DFT code", "known_error": "In our tests on eleven compounds of Cr to Ni, VASP's U, which acts on other orbitals than our DFT code's, gave the d states 1 to 9 points more of the valence edge, in one made the lowest empty state another band's, and moved the d states' centre up by up to 0.4 eV and the anion's p down by up to 0.6 in the five where those were compared, while another choice of orbitals often changes a share by 10 to 60% of itself."}, "notes": ["Our DFT code projects the states on free atoms' orbitals, made orthogonal by Löwdin's method, and our own script averages over energy, so counts and shares are approximate.", "A shell's centre is the mean energy of the middle 80% of its filled states, over all its element's atoms, and its marks are the means around their 10% and 90% points. Its count includes its share of the bonds, so a formally empty shell has one too.", "What a shell has below the lowest energy that is counted, as in the 2s bands of N, O and F, is left out, so its count can be short.", "Energies are from the valence-band top, and states are counted down to −12 eV. A shell may have gaps between its marks, so its centre is a mean and needn't be a level. Weight in a distant band can pull a mark far out, and the centre too.", "The U lowers the filled states of the shell that it acts on and raises the empty ones, so these figures depend on its size.", "The shares of the highest filled and the lowest empty state are means over any states that are degenerate with them. Those within 0.3 eV can differ, since a flatter band nearby can outweigh that state.", "The rest of the states lies in shells that aren't named, such as most elements' outer s, or in no orbital, as between the atoms. Most metals' empty p shells aren't projected on, so their neighbours' counts and shares take in part of that weight.", "These states are calculated without spin–orbit coupling, which would split W 5d.", "The remaining notes are on the crystal's structure and ground state.", "The gap in r²SCAN+U may be too narrow, but a U on Mo or W can also open a gap in a crystal that is really a metal.", "The magnetic orders were compared without spin–orbit coupling, which is strong on W, and can change which is lowest.", "r²SCAN+U can choose the wrong magnetic order, or give one to a crystal that really has none."], "caution": "The crystal's structure or ground state is in some doubt; see the notes after the results.", "values": {"filled_shells": {"W 5d": {"electrons_per_atom": 3.5, "centre_eV": -4.17, "lower_mark_eV": -7.8, "upper_mark_eV": -0.3}, "Si 3p": {"electrons_per_atom": 0.9, "centre_eV": -6.7, "lower_mark_eV": -8.7, "upper_mark_eV": -3.8}, "O 2p": {"electrons_per_atom": 5.1, "centre_eV": -5.02, "lower_mark_eV": -8.4, "upper_mark_eV": -2.8}}, "shares_within_0.3_eV_of_the_valence_band_top_percent": {"W 5d": 54, "O 2p": 40, "Si 3p": 2, "the rest": 4}, "shares_within_0.3_eV_of_the_conduction_band_bottom_percent": {"W 5d": 76, "O 2p": 18, "Si 3p": 2, "the rest": 3}, "shares_of_the_highest_filled_state_percent": {"W 5d": 50, "O 2p": 44, "Si 3p": 2, "the rest": 4}, "shares_of_the_lowest_empty_state_percent": {"W 5d": 82, "O 2p": 15, "Si 3p": 2, "the rest": 2}, "other_spins_edge_below_the_valence_band_top_eV": 2.34, "other_spins_edge_above_the_conduction_band_bottom_eV": 0.97, "top_and_bottom_have_opposite_spins": false}, "structure": {"cell": {"a": 9.724, "b": 9.093, "c": 5.373, "beta": 110.65}, "sites": [["W", "4e", 0, 0.1061, 0.25], ["Si", "8f", 0.1933, 0.4187, 0.2457], ["O", "8f", 0.1237, 0.0641, 0.6352], ["O", "8f", 0.1397, 0.2516, 0.2082], ["O", "8f", 0.1387, 0.4977, 0.4636]], "relaxed_in": "r²SCAN+U (U = 3 eV on W)", "starting_structure": "a calculated one from the Alexandria database"}, "ground_state": {"method": "r²SCAN+U", "program": "our DFT code", "energy_above_hull_meV_per_atom": 84, "magnetic_order": "ferromagnetic", "kind_of_order_is_decided_in_this_method": false}, "notes_on_the_results": {"notes": ["The remaining notes are on the crystal's structure and ground state.", "Started from a learned potential's guess instead, DFT relaxes the crystal into another form, with space group C2/c and 11.99 Å³ per atom, which is 10 meV per atom lower.", "One compound that might be among its lowest competing phases, W₈O₂₁ (from the Materials Project, space group Pbam, with 116 atoms in its primitive cell), went uncalculated, so the energy above the hull may be too low.", "Another structure of this formula, one from the Materials Project in space group C2/c too, with much the same sites but 3% smaller in volume, lies 10 meV per atom below the crystal.", "The magnetic order is undecided, since the lowest states are too close to rank with confidence.", "The gap depends on the order: in r²SCAN+U and on the same k-points, another state, with opposed spins and no net moment, has a gap that is 0.06 eV wider.", "The electrons with a U may settle in several states, and this is the lowest that a search found in this cell.", "A U works against bonds between atoms of Mo or W, and favours moments in their place: in our tests with r²SCAN, it removed the pairs of MoO₂'s measured structure, and took the real La₂Mo₂O₇ from 9 to 67 meV per atom above the hull. Here such atoms have moments and lie near enough to bond, so those moments, the structure and any gap may be false, and the crystal may seem more stable than it is."]}, "run_times": {"this_property": ["Our DFT code, r²SCAN+U single point with density of states (18 atoms, 80 k-points, 891-point k-mesh for the density of states, spin-polarised): 38 s on 16 vCPUs (AMD EPYC)."]}}